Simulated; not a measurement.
{"formula": "Rb6MnCl8", "space_group": "Fm-3m", "property": "a calculation that gave no result", "of": {"calculation": "magnetocrystalline anisotropy", "settings": {"functional": "r2SCAN", "self-consistent": false}}, "method": {"name": "magnetocrystalline anisotropy, for the crystal as relaxed in r²SCAN+U+rVV10 (U = 1.7 eV on Mn)", "program": "dft"}, "notes": ["The remaining notes are on the crystal's structure and ground state.", "In our tests on five chlorides and bromides, the gap in r²SCAN with a U was up to 1.5 eV too narrow.", "r²SCAN+U+rVV10 can choose the wrong magnetic order, or give one to a crystal that really has none."], "caution": "The crystal's structure or ground state is in some doubt; see the notes after the results.", "structure": {"cell": {"a": 12.853}, "sites": [["Rb", "24d", 0, 0.25, 0.25], ["Mn", "4a", 0, 0, 0], ["Cl", "8c", 0.25, 0.25, 0.25], ["Cl", "24e", 0.2021, 0, 0]], "relaxed_in": "r²SCAN+U+rVV10 (U = 1.7 eV on Mn)", "starting_structure": "a guess, made by putting other elements into another crystal's structure, and relaxing or resizing it with learned potentials"}, "ground_state": {"method": "r²SCAN+U+rVV10", "program": "dft", "energy_above_hull_meV_per_atom": 36, "magnetic_order": "ferromagnetic", "kind_of_order_is_decided_in_this_method": false}, "notes_on_the_results": {"notes": ["It gave no orbital moments. Spin–orbit coupling is added to the collinear state by second variation. In r²SCAN the spin moments within atomic spheres are Mn 4.51 μB. This calculation leaves out the U, so its moments and gap differ from the ground state's. The net spin moment gives μ₀M = 0.11 T. Without spin–orbit coupling, and on a rough k-mesh, the gap is about 3.8 eV. The crystal and its order are cubic, so to second order in the coupling no direction is favoured. The fourth-order constant that is left isn't calculated. Orbital moments within atomic spheres are all under 0.002 μB. The finest k-mesh has 16 points, with 281 empty bands and a smearing of 0.05 eV.", "The remaining notes are on the crystal's structure and ground state.", "The magnetic order is undecided, since the lowest states are too close to rank with confidence. The spins lie 9.1 Å or more apart and hardly couple, so they would be paramagnetic at all but the lowest temperatures.", "The gap depends on the order: in r²SCAN+U+rVV10 and on the same k-points, another state, with opposed spins and no net moment, has a gap that is 0.10 eV wider."]}, "run_times": {"this_calculation": ["r²SCAN single point with force-theorem magnetic anisotropy (15 atoms, 16 k-points, spin-polarised): 32 s on 4 vCPUs (AMD EPYC)."]}}